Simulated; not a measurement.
{"formula": "Fr2TlSbBr6", "space_group": "Fm-3m", "property": "relaxed structure and formation energy", "method": {"name": "r²SCAN+rVV10", "program": "our DFT code", "known_error": "On compounds with a large volume per atom in our tests, it missed measured formation enthalpies by 0.06 eV per atom and volumes by 1.7% on average."}, "notes": ["A learned potential took the relaxation's first steps, and DFT finished it. No distortion of lower symmetry was looked for, except any that an order of spins or orbitals brings, so the crystal may be unstable against one.", "The values with spin–orbit coupling rest on a further run, with no atom moved. All the others leave it out. In our tests on six compounds, our DFT code and VASP differed by 0.01 eV per atom on average in the coupling's effect on the formation energy.", "The hull is built from a list of measured and predicted phases of these elements, in the same method. Most of those were relaxed by a learned potential and then loosely by DFT, which in a few left the potential's cell as it was.", "Our list of phases has no other structure of this formula, so none was compared.", "Nearly all the compounds of Fr from which the hull is built are copies of like elements' compounds, so a missing competing phase is likelier than usual.", "Francium has no stable isotope, so this crystal is radioactive.", "Without spin–orbit coupling, the gap in r²SCAN+rVV10 of a halide of Tl or Pb is typically about 10% too narrow.", "With spin–orbit coupling a gap in r²SCAN+rVV10 is usually too narrow, so it needn't be nearer the real one than the gap without."], "values": {"formation_energy_eV_per_atom": -1.293, "energy_above_hull_meV_per_atom": 29, "band_gap_eV": 1.11, "gap_is_direct": true, "least_direct_gap_eV": 1.11, "density_g_per_cm3": 5.18, "volume_Å3_per_atom": 40.08, "magnetic_order": "none", "formation_energy_with_spin_orbit_eV_per_atom": -1.272, "band_gap_with_spin_orbit_eV": 0.49, "least_direct_gap_with_spin_orbit_eV": 0.49, "dimensions_of_bonding": 3, "is_polar": false, "nearest_neighbours_Å": {"Sb–Br": 2.78, "Tl–Br": 3.07, "Fr–Br": 4.14}, "neighbours": {"Fr": "12 Br at 4.14 Å [FrBr₁₂ cuboctahedron]", "Tl": "6 Br at 3.07 Å [TlBr₆ octahedron]", "Sb": "6 Br at 2.78 Å [SbBr₆ octahedron]", "Br": "1 Sb at 2.78 Å, 1 Tl at 3.07 Å (Sb–Br–Tl 180°) and 4 Fr at 4.14 Å"}, "lowest_mixture_of_other_formulas": [{"formula": "Fr3Sb2Br9", "space_group": "P-3m1", "share_of_atoms": 0.7, "formation_energy_eV_per_atom": -1.33, "structure_is_by_analogy": true}, {"formula": "TlBr", "space_group": "Pm-3m", "share_of_atoms": 0.2, "formation_energy_eV_per_atom": -0.954, "structure_is_from": "the Materials Project"}, {"formula": "FrBr", "space_group": "Pm-3m", "share_of_atoms": 0.1, "formation_energy_eV_per_atom": -1.992, "structure_is_by_analogy": true}], "energy_above_that_mixture_meV_per_atom": 29}, "structure": {"cell": {"a": 11.704}, "sites": [["Fr", "8c", 0.25, 0.25, 0.25], ["Tl", "4a", 0, 0, 0], ["Sb", "4b", 0.5, 0.5, 0.5], ["Br", "24e", 0.2621, 0, 0]], "relaxed_in": "r²SCAN+rVV10", "before_relaxation": {"source": "a guess, made by putting other elements into another crystal's structure, with its cell estimated from like compounds, by learned potentials and a fit to DFT's volumes", "space_group": "Fm-3m", "cell": {"a": 11.909}, "sites": [["Fr", "8c", 0.25, 0.25, 0.25], ["Tl", "4a", 0, 0, 0], ["Sb", "4b", 0.5, 0.5, 0.5], ["Br", "24e", 0.263, 0, 0]]}}, "notes_on_the_results": {"notes": ["Through its 6 Br, Tl shares corners with 6 Sb. Through its 6 Br, Sb shares corners with 6 Tl. That count leaves out Fr.", "The formation energy is relative to bcc Fr (a calculated form, as the solid has never been made), hcp Tl, rhombohedral Sb and solid Br₂.", "The relaxed crystal is itself among the listed phases, one built by analogy with a form of Cs₂TlSbBr₆.", "No moments survive from a start with parallel spins.", "The band gap is direct, at Γ."]}, "run_times": {"relaxation_and_ground_state": ["The learned potential PET-MAD, first guess at the structure, which DFT may not use (10 atoms): 11 s on 4 vCPUs (AMD EPYC).", "Our DFT code, r²SCAN+rVV10 single point, 2 runs (10 atoms): 20 s (16 k-points) and 26 s (3×3×3 k-mesh, spin-polarised) on 4 vCPUs.", "Our DFT code, r²SCAN+rVV10 relaxation (10 atoms, 3×3×3 k-mesh, 6 steps): 53 s on 4 vCPUs (AMD EPYC).", "Our DFT code, r²SCAN+rVV10 relaxation (10 atoms, 5×5×5 k-mesh, 3 steps): 23 s on 16 vCPUs (Intel Xeon).", "Our DFT code, r²SCAN+rVV10 single point with band energies, 2 runs (10 atoms, 3×3×3 k-mesh): 14 s (bands at 22 k-points) and 16 s (bands at 2 k-points) on 4 vCPUs.", "Our DFT code, r²SCAN+rVV10+SOC single point with band energies, 2 runs (10 atoms, 16 k-points): 36 s (with a search for the band edges over many further k-points) and 39 s (bands at 6 k-points) on 16 vCPUs.", "Together these used 35 vCPU-minutes."]}}